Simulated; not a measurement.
{"formula": "Na6CdCl8", "space_group": "Fm-3m", "property": "relaxed structure and formation energy", "method": {"name": "r²SCAN", "program": "dft", "known_error": "On oxides and halides in our tests, it missed measured formation enthalpies by 0.07 eV per atom and volumes by 1% on average. Its competing phases and elements may have used any of our builds. Put on one zero, their energies agreed within 0.13 meV per atom in nine of ten, but about one magnetic run in fifty ended in another state."}, "notes": ["A learned potential took the relaxation's first steps, and DFT finished it. No distortion of lower symmetry was looked for, except any that an order of spins or orbitals brings, so the crystal may be unstable against one.", "The hull is built from a list of measured and predicted phases of these elements, in the same method. Most of those were relaxed by a learned potential and then loosely by DFT, which in a few left the potential's cell as it was.", "A label such as Cl1 counts that element's sites, in the structure's order.", "The formation energy is relative to bcc Na, hcp Cd and Cl₂ molecules.", "Our list of phases has no other structure of this formula, so none was compared.", "The gap of a halide in r²SCAN is typically 25 to 35% too narrow, by our tests."], "structure": {"cell": {"a": 11.217}, "sites": [["Na", "24d", 0, 0.25, 0.25], ["Cd", "4a", 0, 0, 0], ["Cl", "8c", 0.25, 0.25, 0.25], ["Cl", "24e", 0.2361, 0, 0]], "relaxed_in": "r²SCAN", "before_relaxation": {"source": "a calculated one from the Materials Project", "space_group": "Fm-3m", "cell": {"a": 11.206}, "sites": [["Na", "24d", 0, 0.25, 0.25], ["Cd", "4a", 0, 0, 0], ["Cl", "8c", 0.25, 0.25, 0.25], ["Cl", "24e", 0.2366, 0, 0]]}}, "values": {"formation_energy_eV_per_atom": -1.96, "energy_above_hull_meV_per_atom": 0, "cohesive_energy_eV_per_atom": 3.15, "band_gap_eV": 4.87, "gap_is_direct": true, "least_direct_gap_eV": 4.87, "density_g_per_cm3": 2.51, "volume_Å3_per_atom": 23.52, "magnetic_order": "none", "dimensions_of_bonding": 3, "is_polar": false, "nearest_neighbours_Å": {"Cd–Cl": 2.65, "Na–Cl": 2.8}, "neighbours": {"Na": "6 Cl (2 at 2.80 and 4 at 2.81 Å) [NaCl₆ octahedron, angles 84 to 96°]", "Cd": "6 Cl at 2.65 Å [CdCl₆ octahedron]", "Cl1": "6 Na at 2.80 Å", "Cl2": "1 Cd at 2.65 Å and 4 Na at 2.81 Å"}, "shortest_distances_of_other_pairs_Å": {"Na–Na": 3.97, "Na–Cd": 3.97}, "lowest_mixture_of_other_formulas": [{"formula": "NaCl", "space_group": "Fm-3m", "share_of_atoms": 0.8, "formation_energy_eV_per_atom": -2.098, "structure_is_from": "the Materials Project"}, {"formula": "CdCl2", "space_group": "R-3m", "share_of_atoms": 0.2, "formation_energy_eV_per_atom": -1.378, "structure_is_from": "the Materials Project"}], "energy_above_that_mixture_meV_per_atom": -6}, "notes_on_the_results": {"notes": ["Through its 6 Cl, Na shares edges with 8 Na and 2 Cd, and corners with 6 Na (Na–Cl–Na 174 to 180°). Through its 6 Cl, Cd shares edges with 12 Na.", "The relaxed crystal is itself among the listed phases, one from the Materials Project, and the Materials Project or the COD lists a sample in its space group.", "No moments survive from a start with parallel spins.", "The band gap is direct, at Γ."]}, "run_times": {"relaxation_and_ground_state": ["r²SCAN single point, 2 runs (15 atoms): 9 s (3×3×3 k-mesh, spin-polarised) and 9 s (5×5×5 k-mesh) on 4 vCPUs (AMD EPYC).", "r²SCAN relaxation (15 atoms, 3×3×3 k-mesh, 4 steps): 8 s on 4 vCPUs (AMD EPYC).", "r²SCAN single point with band energies, 2 runs (15 atoms, 3×3×3 k-mesh): 6 s (bands at 2 k-points) and 11 s (bands at 20 k-points) on 4 vCPUs (AMD EPYC).", "Together these used 2.9 vCPU-minutes."]}}